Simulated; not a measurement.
{"formula": "Rb2TeI6", "space_group": "Fm-3m", "property": "orbital make-up of the electronic states", "method": {"name": "r²SCAN+rVV10, with Löwdin's projections of the states", "program": "our DFT code", "known_error": "In our tests on 61 crystals, our DFT code and VASP agreed within 0.05 eV on a centre and 1 point on a share nine times in ten, but another choice of orbitals often changes a share by 10 to 60% of itself, and typically moves a centre by 0.1 eV, or by 0.3 for an early metal's d and 0.7 for a metal's p."}, "notes": ["Our DFT code projects the states on free atoms' orbitals, made orthogonal by Löwdin's method, and our own script averages over energy, so counts and shares are approximate.", "A shell's centre is the mean energy of the middle 80% of its filled states, over all its element's atoms, and its marks are the means around their 10% and 90% points. Its count includes its share of the bonds, so a formally empty shell has one too.", "Energies are from the valence-band top, and states are counted down to −17 eV. A shell may have gaps between its marks, so its centre is a mean and needn't be a level. Weight in a distant band can pull a mark far out, and the centre too.", "The shares of the highest filled and the lowest empty state are means over any states that are degenerate with them. Those within 0.3 eV can differ, since a flatter band nearby can outweigh that state.", "The rest of the states lies in shells that aren't named, such as most elements' outer s, or in no orbital, as between the atoms. Most metals' empty p shells aren't projected on, so their neighbours' counts and shares take in part of that weight.", "These states are calculated without spin–orbit coupling, which would split I 5p, Rb 4p and Te 5p.", "The remaining notes are on the crystal's structure and ground state.", "The gap of a halide in r²SCAN+rVV10 is typically 25 to 35% too narrow, by our tests.", "With spin–orbit coupling a gap in r²SCAN+rVV10 is usually too narrow, so it needn't be nearer the real one than the gap without."], "caution": "The crystal's structure or ground state is in some doubt; see the notes after the results.", "structure": {"cell": {"a": 11.579}, "sites": [["Rb", "8c", 0.25, 0.25, 0.25], ["Te", "4a", 0, 0, 0], ["I", "24e", 0.2535, 0, 0]], "relaxed_in": "r²SCAN+rVV10", "starting_structure": "a calculated one from the Materials Cloud three-dimensional crystals database, as copied in the data set Massive Atomic Diversity"}, "values": {"filled_shells": {"Rb 4p": {"electrons_per_atom": 6.0, "centre_eV": -10.34, "lower_mark_eV": -10.4, "upper_mark_eV": -10.3}, "Te 5s": {"electrons_per_atom": 2.0, "centre_eV": -11.31, "lower_mark_eV": -13.5, "upper_mark_eV": -3.3}, "Te 5p": {"electrons_per_atom": 3.2, "centre_eV": null, "lower_mark_eV": null, "upper_mark_eV": -3.2}, "I 5p": {"electrons_per_atom": 5.4, "centre_eV": -1.33, "lower_mark_eV": -3.3, "upper_mark_eV": -0.3}}, "shares_within_0.3_eV_of_the_valence_band_top_percent": {"I 5p": 94, "Te 5s": 4, "the rest": 1}, "shares_within_0.3_eV_of_the_conduction_band_bottom_percent": {"Te 5p": 49, "I 5p": 43, "the rest": 8}, "shares_of_the_highest_filled_state_percent": {"I 5p": 100}, "shares_of_the_lowest_empty_state_percent": {"Te 5p": 52, "I 5p": 39, "the rest": 9}}, "ground_state": {"method": "r²SCAN+rVV10", "program": "our DFT code", "energy_above_hull_meV_per_atom": 11, "magnetic_order": "none"}, "notes_on_the_results": {"notes": ["Part of Te 5p lies far down, among the s bands, which pull its lower mark down to −9.6 eV, and can pull its centre too, which comes out at −4.46 eV, so neither is given as a value.", "The highest energy at which Rb 4p holds most of the states is −10.28 eV, with no empty range between that and the next filled states.", "The remaining notes are on the crystal's structure and ground state.", "The crystal lies 11 meV per atom above another structure of this formula, one built by analogy with a form of K₂TeI₆, in space group P2_1/c.", "Another structure of this formula, one from the Materials Project in space group P4/mnc, lies 9 meV per atom below the crystal."]}, "run_times": {"this_property": ["Our DFT code, r²SCAN+rVV10 single point with density of states (9 atoms, 4×4×4 k-mesh, 9×9×9 k-mesh for the density of states): 13 s on 16 vCPUs (AMD EPYC)."]}}